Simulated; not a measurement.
{"formula": "Ni2VTe2Se", "space_group": "P2_1/m", "property": "altermagnetism and spin splitting", "method": {"name": "r²SCAN+rVV10", "program": "dft", "known_error": "Its classing of a given order agreed with a second analysis for all 137 antiferromagnets in our tests, so it is as sure as the calculated order and structure."}, "notes": ["The values leave out spin–orbit coupling.", "The remaining notes are on the crystal's structure and ground state.", "Without a U, r²SCAN+rVV10 can turn an insulating sulfide or selenide with moments into a metal, as r²SCAN did GaV₄S₈ in our tests, though most such metals had no gap in HSE06 either.", "r²SCAN+rVV10 can give a metal moments that are too large, or that the real one lacks, and can choose the wrong order."], "values": {"is_altermagnet": false, "largest_spin_moment_within_a_sphere_μB": 1.21}, "structure": {"cell": {"a": 7.339, "b": 3.648, "c": 10.133, "beta": 109.42}, "sites": [["Ni", "2e", 0.0428, 0.25, 0.4359], ["Ni", "2e", 0.5877, 0.25, 0.089], ["V", "2e", 0.2127, 0.25, 0.7025], ["Te", "2e", 0.5889, 0.25, 0.8382], ["Te", "2e", 0.7163, 0.25, 0.493], ["Se", "2e", 0.923, 0.25, 0.1896]], "relaxed_in": "r²SCAN+rVV10", "starting_structure": "a calculated one from the Open Quantum Materials Database"}, "ground_state": {"method": "r²SCAN+rVV10", "program": "dft", "energy_above_hull_meV_per_atom": 66, "magnetic_order": "antiferromagnetic"}, "notes_on_the_results": {"notes": ["In the calculated order, spins are parallel out to 3.65 Å, and opposed in all of the V–V pairs at 4.62 Å and in none at 6.37 Å. The real crystal's pattern can be another.", "It isn't an altermagnet, since a translation takes one spin's atoms to the other's, which makes the two spins' bands the same at every k-point. None of the orders that were searched is one."]}}